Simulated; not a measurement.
{"formula": "Ba2ZnMoO6", "space_group": "Fm-3m", "property": "surface energy and band edges", "of": {"face": "(1 0 0)", "terminations": ["O, with 2 Ba at 0.10 Å beneath it as cut", "ZnMoO4, with O at 1.93 Å beneath it as cut"]}, "method": {"name": "r²SCAN on a slab, with HSE06 for the band edges that are marked so", "program": "dft", "known_error": "In our tests on ten faces, ionisation energies were on average 0.4 eV off in HSE06 and 0.8 in r²SCAN, and up to 1.1 and 1.7 too low (MgO), and seven faces' affinities 0.3 and 0.4 eV off on average, and up to 0.9 and 1.2; the surface energy is untested."}, "notes": ["The band edges are the crystal's own, and leave out the face's states in the gap, which either side may hold.", "The cut breaks 24.3 Ba–O (2.87 Å), 3.0 Mo–O (1.93 Å) and 3.0 Zn–O (2.13 Å) bonds per nm², for the two new faces together.", "The slab's two sides differ, so its energy and stress are their means, and any pair of numbers is in the order of the terminations.", "The slab is bare and stoichiometric. A learned potential (PET-OMat) chose its cut and starting positions, from which r²SCAN relaxed it, with its middle held. A reconstruction may have been missed.", "The remaining notes are on the crystal's structure and ground state.", "The gap in r²SCAN is typically 20 to 30% too narrow, by our tests."], "structure": {"cell": {"a": 8.111}, "sites": [["Ba", "8c", 0.25, 0.25, 0.25], ["Zn", "4a", 0, 0, 0], ["Mo", "4b", 0.5, 0.5, 0.5], ["O", "24e", 0.2626, 0, 0]], "relaxed_in": "r²SCAN", "starting_structure": "a calculated one from the Materials Cloud three-dimensional crystals database, as copied in the data set Massive Atomic Diversity", "slab": {"atoms": 50, "thickness_A": 20.3, "surface_cell": {"a": 5.74, "b": 5.74, "gamma": 90.0}}}, "values": {"mean_surface_energy_J_per_m2": 1.12, "ionisation_energy_eV": [4.06, 7.01], "electron_affinity_eV": [1.49, 4.44], "ionisation_energy_hse06_eV": [4.82, 7.75], "electron_affinity_hse06_eV": [1.2, 4.13], "filled_surface_states_above_valence_top_eV": 0.77, "mean_tensile_surface_stress_averaged_over_directions_N_per_m": 1.9, "outer_atoms_move_out_from_slab_middle_A": [{"O": 0.03}, {"Zn": -0.05, "Mo": -0.18, "O": -0.01}]}, "ground_state": {"method": "r²SCAN", "program": "dft", "energy_above_hull_meV_per_atom": 0, "magnetic_order": "none"}, "notes_on_the_results": {"notes": ["Another cut of this face gives 0.98 J/m²."]}, "run_times": {"this_property": ["The learned potential PET-OMat, first guess at the structure, which DFT may not use (10 atoms): 7 s on 4 vCPUs (AMD EPYC).", "The learned potential PET-OMat, screening and relaxations of candidate slabs, 3 runs (at most 128 atoms): from 60 s (1 face) to 6.8 min (7 faces) on 16 vCPUs, summing to 9.1 min.", "r²SCAN relaxation in a fixed cell, 8 runs (cell with vacuum): from 13 s (30 atoms, 9 k-points, 5 steps) to 67 s (100 atoms, 6 k-points, 8 steps) on 16 vCPUs (AMD EPYC), summing to 4.8 min.", "r²SCAN single point, 11 runs: from 8 s (10 atoms, 108 k-points) to 52 s (60 atoms, 4 k-points, cell with vacuum) on 4 vCPUs (AMD EPYC), summing to 4.9 min.", "r²SCAN single point, 6 runs (cell with vacuum): from 16 s (60 atoms, 6 k-points) to 45 s (100 atoms, 12 k-points) on 16 vCPUs (AMD EPYC), summing to 2.9 min.", "r²SCAN single point with band energies, 4 runs (cell with vacuum): from 34 s (50 atoms, 16 k-points, bands at 17 k-points) to 2.1 min (100 atoms, 12 k-points, bands at 18 k-points) on 16 vCPUs (AMD EPYC), summing to 4.9 min.", "r²SCAN single point with band energies (10 atoms, 4×4×4 k-mesh, bands at 1 k-point): 5 s on 4 vCPUs (AMD EPYC).", "HSE06 single point with band energies (10 atoms, 4×4×4 k-mesh, bands at 2 k-points): 12 s on 16 vCPUs (Intel Xeon).", "HSE06 single point, 4 runs (cell with vacuum): from 1.9 min (30 atoms, 9 k-points) to 20 min (60 atoms, 6 k-points) on 16 vCPUs (AMD EPYC), summing to 44 min.", "Together these used 18 vCPU-hours.", "These runs were for 4 cuts of its faces together."]}}